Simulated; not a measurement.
{"material": "amorphous Si₅₆Al₁₇Ge₁₆Zr₁₁ oxide", "family": "silicate glasses and oxynitrides", "design": {"base": "Si", "second": "Al", "second_percent": 17, "third": "Ge", "third_percent": 16, "fourth": "Zr", "fourth_percent": 11, "nitrogen": 0}, "nominal_atomic_percent": {"Al": 5.83, "Ge": 5.49, "O": 65.69, "Si": 19.21, "Zr": 3.77}, "method": "The learned potential PET-MAD-S 1.6 cooled 6 melts of about 100 atoms (starting temperature 3600 to 4300 K) at 79 to 94 K/ps, with its pressure corrected to DFT's, to 45% of their starting temperature, and then to 300 K in a few ps. r²SCAN+rVV10 then relaxed each glass's atoms and volume at 0 K. Springs kept the hot anions from pairing. So fast a quench leaves more disorder than a real glass has, and the composition may really crystallise or unmix. VASP then calculated the cells in r²SCAN+rVV10 at one k-point, without spin. A learned potential proposes how the ions follow a strain or a field, and directions in which it slides are pinned. That can leave one cell's modulus a fifth too high. The moduli are Voigt's averages, an upper bound. Neighbours are counted within 1.32 times the cation's usual distance to its three nearest anions, and their means are over the cations. The mean bond length averages each kind of bond's median. The formation energy is from the elements' crystals and molecules, with no correction. The electrons' responses are plain r²SCAN's. The spectrum is of independent electrons on a finer mesh, with the empty bands raised by HSE06's shift. Tauc's line is fitted where α is 30,000 to 200,000 per cm, and no gap is given where it ends well below the cells' lowest transitions. The index is at 633 nm, from ε∞ in a finite field, with that spectrum's dispersion.", "check_against_measurements": {"summary": "Against measurements on dense films and bulk glasses of oxides and oxynitrides, this method's mean error, and its root-mean-square error in a change, were: density 1% low and 5% (45 cases); Young's modulus 18% low and 21% (29 cases); index 1% high and 3% (34 cases); dielectric constant κ 3% low and 37% (76 cases); Tauc gap 13% low and 23% (31 cases, and 1 with no value). Over amorphous materials of all sorts, they were 1% high and 2% for 50 bond lengths, and 1% high and 13% for 53 coordination numbers. No formation energy or thermal conductivity was compared.", "properties": {"density": {"bar": "met", "least_change_taken_as_resolved": "12%"}, "Young's modulus": {"bar": "missed, with an error in a change of 21% (23% among films), against a bar of 11% and 64% for predicting no change", "least_change_taken_as_resolved": "26%"}, "refractive index": {"bar": "missed, with an error in a change of 4.1% among films, against a bar of 3.5% and 19% for predicting no change", "least_change_taken_as_resolved": "7%"}, "dielectric constant κ": {"bar": "missed, with an error in a change of 37% (45% among films), against a bar of 15% and 90% for predicting no change", "least_change_taken_as_resolved": "57%"}, "Tauc gap": {"bar": "missed, with an error in a change of 23%, against a bar of 9% and 39% for predicting no change", "least_change_taken_as_resolved": "26%"}, "mean bond length": {"bar": "missed, with an error in a change of 2.7% among films, against a bar of 2% and 22% for predicting no change", "least_change_taken_as_resolved": "4%"}, "mean coordination number": {"bar": "missed, with an error in a change of 13% (15% among films), against a bar of 10% and 69% for predicting no change", "least_change_taken_as_resolved": "17%"}}}, "density_g_per_cm3": {"mean": 3.025, "standard_error": 0.03, "cells": 6}, "youngs_modulus_gpa": {"mean": 75.776, "standard_error": 2.732, "cells": 6}, "refractive_index": {"mean": 1.621, "standard_error": 0.006, "cells": 4}, "static_dielectric_constant": {"mean": 6.492, "standard_error": 0.175, "cells": 4}, "tauc_gap_ev": {"mean": 5.72, "standard_error": 0.17, "cells": 4}, "mean_coordination": {"mean": 4.217, "standard_error": 0.018, "cells": 6}, "mean_bond_length_angstrom": {"mean": 1.734, "standard_error": 0.006, "cells": 6}, "formation_energy_ev_per_atom": {"mean": -2.848, "standard_error": 0.013, "cells": 6}, "neighbours": {"Al": {"O": {"number": 4.222, "median_distance_angstrom": 1.771}}, "Ge": {"O": {"number": 4.061, "median_distance_angstrom": 1.747}}, "O": {"Al": {"number": 0.384, "median_distance_angstrom": 1.771}, "Ge": {"number": 0.338, "median_distance_angstrom": 1.747}, "Si": {"number": 1.162, "median_distance_angstrom": 1.622}, "Zr": {"number": 0.321, "median_distance_angstrom": 2.085}}, "Si": {"O": {"number": 4.0, "median_distance_angstrom": 1.622}}, "Zr": {"O": {"number": 5.522, "median_distance_angstrom": 2.085}}}, "spectrum": {"note": "Near and below the gap it includes the defect states that so fast a quench leaves.", "photon_energy_ev": [4.7, 5.2, 5.7, 6.2, 6.7, 7.2, 7.7, 8.2, 8.7], "epsilon_2": [0.001, 0.001, 0.03, 0.126, 0.409, 0.829, 1.152, 1.227, 1.339]}, "notes_on_the_results": {"remarks": ["HSE06's highest filled and lowest empty levels at Γ, which may be a defect's, lie 4.63, 5.65, 5.60, 5.50 eV apart in the cells. It puts the six levels on each side of the gap 1.26 eV further apart, on average, than r²SCAN does.", "Tauc's line is fitted to the cells' mean r²SCAN spectrum of independent electrons, raised by that much, where α is 30,000 to 200,000 cm⁻¹. α first reaches 10,000 cm⁻¹ at 5.95 eV and 100,000 cm⁻¹ at 6.85 eV.", "The cells' own indices are 1.624, 1.602, 1.626, 1.630, and those cells' mean density is 3.049 g/cm³."]}, "run_times": ["melt and quench on the learned potential PET-MAD-S 1.6 (with VASP's single points, to correct its pressure), 6 runs (99 to 102 atoms): 3,440 to 6,379 s each on 4 vCPUs (AMD EPYC, Intel Xeon).", "r²SCAN+rVV10 relaxation in VASP, 6 runs (99 to 102 atoms): 434 to 1,296 s each on 16 vCPUs (AMD EPYC, Intel Xeon).", "r²SCAN response to a field in VASP, 4 runs (99 to 102 atoms): 1,174 to 2,251 s each on 16 vCPUs (AMD EPYC).", "r²SCAN+rVV10 force constants in VASP, 4 runs (99 to 102 atoms): 820 to 1,528 s each on 16 vCPUs (AMD EPYC, Intel Xeon).", "r²SCAN+rVV10 elastic constants in VASP, 6 runs (99 to 102 atoms): 1,256 to 2,011 s each on 16 vCPUs (AMD EPYC, Intel Xeon).", "HSE06 levels in VASP, 4 runs (99 to 102 atoms): 132 to 211 s each on 16 vCPUs (AMD EPYC).", "r²SCAN optical spectrum in VASP, 4 runs (99 to 102 atoms): 541 to 826 s each on 16 vCPUs (AMD EPYC, Intel Xeon).", "r²SCAN response to a field in VASP (again, by damped steps, as the Born charges had missed their sum rule) (99 atoms): 1,652 s on 16 vCPUs (AMD EPYC)."]}